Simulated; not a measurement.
{"formula": "Y6AsTe3S2", "space_group": "C2/m", "property": "electric field gradients and quadrupole couplings", "method": {"name": "r²SCAN+rVV10", "program": "dft", "known_error": "In our tests on 74 crystals, 83 quadrupole couplings of various elements lay typically 10% from the measured ones, and within 25% four times in five, though small ones can be far off."}, "notes": ["Spin–orbit coupling is left out, which can move the gradients at and beside Te. In our tests it moved some heavy elements' by next to nothing, and Bi's in Bi₂Se₃ by over half."], "caution": "Some of these results are doubtful; see the notes after them.", "structure": {"cell": {"a": 7.105, "b": 12.31, "c": 7.363, "beta": 108.79}, "sites": [["Y", "4i", 0.2688, 0, 0.7925], ["Y", "8j", 0.2385, 0.169, 0.2088], ["As", "2a", 0, 0, 0], ["Te", "2d", 0, 0.5, 0.5], ["Te", "4h", 0, 0.1652, 0.5], ["S", "4g", 0, 0.3331, 0]], "relaxed_in": "r²SCAN+rVV10", "starting_structure": "a calculated one from the Alexandria database"}, "values": {"sites": null}, "ground_state": {"method": "r²SCAN+rVV10", "program": "dft", "energy_above_hull_meV_per_atom": 31, "magnetic_order": "none"}, "notes_on_the_results": {"notes": ["The gradients are for atoms at rest. Vzz is the tensor's principal value of largest size, in 10²¹ V/m², and η its asymmetry. C_Q is the size of eQVzz/h, for ⁷⁵As, which has spin 3/2 and Q = +311 mb (Stone, IAEA, INDC(NDS)-0833, 2021). A site's number counts its element's sites in the structure's order. None is given as a value, since a gradient at As didn't settle.", "The gradient at As didn't settle, since its Vzz of about −0.34 changes by 0.09 on a coarser mesh of k-points.", "Vzz at other sites: Y1 −2.70, Y2 −2.65, Te1 +6.19, Te2 +6.15, S −0.31.", "At another element's site that isn't called unsure, a coarser mesh of k-points may change the gradient by up to a quarter, or by 0.04 × 10²¹ V/m² where it is small."]}, "run_times": {"this_property": ["r²SCAN+rVV10 single point with electric field gradients, 2 runs (12 atoms): 16 s (288 k-points) and 31 s (648 k-points) on 16 vCPUs (AMD EPYC)."]}}